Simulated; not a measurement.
{"formula": "LiGaTe2", "space_group": "I-42d", "property": "Seebeck coefficient against doping and temperature", "of": {"carriers": "holes"}, "method": {"name": "Boltzmann equation at a constant relaxation time, on HSE06's bands with spin–orbit coupling, as our own script fitted them to its levels and r²SCAN's", "program": "The DFT code and BoltzTraP2 26.3.1", "known_error": "In our only tests with gaps over 1 eV in r²SCAN, on three oxides and TiCoSb, whose gaps reach 2.2 eV, it fell short of all 14 measured coefficients, typically by a third."}, "notes": ["BoltzTraP2 interpolated the bands from 220 k-points that symmetry leaves distinct, and misses further points near the edges by about 2 meV.", "Each mass is that of one parabolic band with as many holes and the same conductivity or Seebeck coefficient.", "The values without an axis are for grains of all orientations side by side.", "While one sign of carrier conducts, the coefficient depends on how the relaxation time changes with energy, and not on its length. The second set of values has scattering in proportion to the density of states, which in doped crystals missed measurements by more, nearly always falling short, and sometimes had the wrong sign.", "Doping only moves the Fermi level in the static crystal's bands, which is crude at 10²¹ per cm³. Phonon drag and polarons are left out, and whether the crystal can be so doped or so heated isn't calculated.", "The remaining notes are on the crystal's structure and ground state.", "The gap in r²SCAN+rVV10 is typically 20 to 30% too narrow, by our tests.", "With spin–orbit coupling a gap in r²SCAN+rVV10 is usually too narrow, so it needn't be nearer the real one than the gap without."], "values": {"net_doping_per_cm3": [1e+18, 1e+19, 1e+20, 1e+21], "seebeck_coefficient_microvolt_per_K": {"300 K": [396, 216, 105, 38], "600 K": [544, 351, 189, 74], "900 K": [628, 431, 249, 102]}, "seebeck_coefficient_with_scattering_by_density_of_states_microvolt_per_K": {"300 K": [314, 131, 35, 12], "600 K": [430, 238, 90, 24], "900 K": [509, 314, 143, 37]}, "seebeck_coefficient_by_axis_microvolt_per_K": {"a": {"300 K": [410, 228, 111, 37], "600 K": [555, 362, 194, 72], "900 K": [634, 437, 252, 99]}, "c": {"300 K": [380, 199, 93, 40], "600 K": [525, 333, 178, 77], "900 K": [617, 421, 243, 108]}}, "conductivity_over_relaxation_time_1e18_per_ohm_m_s": {"300 K": [0.056, 0.52, 4.2, 35], "600 K": [0.045, 0.44, 4.1, 34], "900 K": [0.04, 0.4, 3.8, 32]}, "conductivity_over_relaxation_time_by_axis_1e18_per_ohm_m_s": {"a": {"300 K": [0.047, 0.45, 4.1, 35], "600 K": [0.042, 0.41, 4.0, 34], "900 K": [0.038, 0.38, 3.7, 31]}, "c": {"300 K": [0.075, 0.67, 4.5, 35], "600 K": [0.052, 0.5, 4.3, 34], "900 K": [0.043, 0.42, 3.9, 32]}}, "fermi_level_below_the_valence_band_top_eV": {"300 K": [-0.05, 0.01, 0.12, 0.36], "600 K": [-0.18, -0.06, 0.09, 0.35], "900 K": [-0.34, -0.16, 0.04, 0.33]}, "conductivity_mass_in_electron_masses": {"300 K": [0.5, 0.54, 0.67, 0.8], "600 K": [0.63, 0.64, 0.69, 0.83], "900 K": [0.71, 0.71, 0.74, 0.89]}, "seebeck_mass_in_electron_masses": {"300 K": [0.47, 0.51, 0.82, 1.3], "600 K": [0.74, 0.76, 0.94, 1.3], "900 K": [0.94, 0.96, 1.0, 1.2]}, "highest_power_factor_over_relaxation_time_1e10_W_per_m_K2_s": {"300 K": 6.0, "600 K": 20, "900 K": 35}, "doping_at_that_power_factor_per_cm3": {"300 K": 4e+20, "600 K": 5e+20, "900 K": 6e+20}, "seebeck_coefficient_at_that_power_factor_microvolt_per_K": {"300 K": 66, "600 K": 104, "900 K": 133}, "with_a_coefficient_of_at_least_100_microvolt_per_K": {"highest_power_factor_over_relaxation_time_1e10_W_per_m_K2_s": {"300 K": 4.9}, "doping_at_that_power_factor_per_cm3": {"300 K": 1e+20}, "seebeck_coefficient_at_that_power_factor_microvolt_per_K": {"300 K": 100}}, "gap_of_these_bands_eV": 2.24}, "structure": {"cell": {"a": 6.335, "c": 11.754}, "sites": [["Li", "4a", 0, 0, 0], ["Ga", "4b", 0, 0, 0.5], ["Te", "8d", 0.2654, 0.25, 0.125]], "relaxed_in": "r²SCAN+rVV10", "starting_structure": "a calculated one from the Materials Project"}, "ground_state": {"method": "r²SCAN+rVV10", "program": "dft", "energy_above_hull_meV_per_atom": 0, "magnetic_order": "none"}, "notes_on_the_results": {"notes": ["The bands are r²SCAN's, corrected by a fit to HSE06's own levels at 46 k-points. Near the edges the fit misses a point that is left out of it by about 1 meV, on average.", "The bands have a gap of 2.24 eV, against a gap of 1.83 eV in r²SCAN with spin–orbit coupling.", "Within 0.3 eV of their top, the valence bands have maxima at Γ (one valley) and at Γ (one valley, 0.15 eV lower).", "The highest power factor is sought among the dopings of 10¹⁷ to 10²¹ per cm³ that give the coefficient the carriers' own sign, and leave the Fermi level within 0.5 eV of the gap. At 300 K its coefficient is under 100 μV/K in size, so the carriers' own conduction of heat would leave a poor thermoelectric."]}, "run_times": {"this_property": ["r²SCAN single point, 2 runs (8 atoms): 9 s (36 k-points) and 10 s (200 k-points) on 4 vCPUs.", "r²SCAN single point with band energies, 2 runs (8 atoms, 36 k-points): 10 s (bands at 24 k-points) and 13 s (bands at 49 k-points) on 4 vCPUs.", "r²SCAN+SOC single point with band energies, 3 runs (8 atoms, 36 k-points): from 31 s (bands at 27 k-points) to 38 s (bands at 126 k-points) on 16 vCPUs, summing to 1.7 min.", "r²SCAN+SOC single point with band energies, 2 runs (8 atoms, 36 k-points): 15 s (bands at 5 k-points) and 20 s (bands at 6 k-points) on 4 vCPUs.", "Gaussian-process model of a hybrid's correction to the bands, 3 runs: 2 s each on 4 vCPUs (AMD EPYC), summing to 6 s.", "HSE06+SOC single point with band energies, 2 runs (8 atoms, 16 k-points, light settings): 79 s (bands at 18 k-points) and 1.9 min (bands at 23 k-points) on 16 vCPUs (AMD EPYC).", "BoltzTraP2, band interpolation and Boltzmann transport (8 atoms, 14 bands, 220 irreducible k-points): 6 s on 4 vCPUs (AMD EPYC).", "BoltzTraP2, band interpolation and search for valleys (8 atoms, 14 bands, 220 irreducible k-points): 3 s on 4 vCPUs (AMD EPYC).", "Together these used 85 vCPU-minutes."]}}